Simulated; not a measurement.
{"formula": "La2WMoC3", "space_group": "Cm", "property": "optical response and colour of a metal", "method": {"name": "r²SCAN", "program": "dft", "known_error": "In our tests on 21 metals, its reflectance near 633 nm missed the measured one by 4 percentage points in the median, but by 19 to 28 in copper, TiN and AuAl₂, and in an earlier test by 38 in VN."}, "notes": ["The spectrum is that of independent particles, without local fields or spin–orbit coupling. The free electrons' damping isn't calculated, but taken as 0.1 eV. The transitions between bands are smeared by 0.1 eV, and their lifetimes, which would smooth peaks and dips, are left out.", "A reflectance is a flat surface's at normal incidence, and the colour is that of its mirror reflection in daylight. They and ε are means over polarisations. The film is free-standing and has that mean ε, and the sunlight is AM1.5G. The sphere is far smaller than the wavelength, and a value for a range is a mean over photon energy.", "r²SCAN misplaces the f levels of La, so the transitions from or to them are unreliable.", "The lowest plasmon is taken as the first energy at which ε₁ rises through zero with an ε₂ under 2, or under 5 if that zero is sharp. The strongest peak of energy loss can lie far higher. Over 8 eV ε₁ often grazes zero, so the plasmon can be many eV wide, and another zero could have counted. Its energy hasn't been tested against measurement."], "values": {"unscreened_plasma_energy_of_free_electrons_eV": 2.94, "least_unscreened_plasma_energy_over_polarisations_eV": 2.36, "polarisation_of_plasmon_and_onset": "in the direction in which the crystal conducts best", "lowest_plasmon_eV": 15.15, "interband_onset_eV": null, "reflectance_percent": {"450 nm": 40, "550 nm": 44, "633 nm": 49, "650 nm": 51}, "permittivity_at_633_nm": {"ε1": -0.59, "ε2": 14}, "interband_ε2": {"0.5 eV": 51, "0.75 eV": 40, "1 eV": 29, "1.25 eV": 28, "1.5 eV": 23, "2 eV": 14, "3 eV": 11, "5 eV": 9.4}, "plasmonic_quality_−ε1/ε2_at_633_nm": 0.04, "colour_CIELAB": {"L*": 72, "a*": 3, "b*": 5, "C*": 5}, "sunlight_absorbed_by_an_opaque_piece_percent": 48, "daylight_through_a_10_nm_film_percent": 34, "width_of_hyperbolic_range_eV": 0.0, "absorption_of_a_small_sphere_in_water_um2_per_um3": {"400 to 700 nm": 17, "700 to 1350 nm": 5.6}, "mean_interband_ε2_from_800_to_2500_nm": 33}, "structure": {"cell": {"a": 12.508, "b": 3.462, "c": 6.012, "beta": 117.24}, "sites": [["La", "2a", 0, 0, 0], ["La", "2a", 0.2068, 0, 0.6083], ["W", "2a", 0.4409, 0, 0.4818], ["Mo", "2a", 0.7638, 0, 0.1194], ["C", "2a", 0.3506, 0, 0.0827], ["C", "2a", 0.6021, 0, 0.799], ["C", "2a", 0.8579, 0, 0.5232]], "relaxed_in": "r²SCAN", "starting_structure": "a calculated one from the Open Quantum Materials Database"}, "ground_state": {"method": "r²SCAN", "program": "dft", "energy_above_hull_meV_per_atom": 21, "magnetic_order": "none"}, "notes_on_the_results": {"notes": ["The free electrons' plasma energy is 2.94 eV (3.5 at 47° from a, 2.9 along b and 2.4 at 19° from c). The plasmon is given for light polarised in the direction in which the crystal conducts best. That polarisation's ε₁ first rises through zero at 2.68 eV, but with an ε₂ of 11 that is too damped to count as a plasmon. The lowest zero that is sharp, or has little loss, is the plasmon at 15.15 eV.", "For light polarised in the direction in which the crystal conducts best, the ε₂ of the transitions between bands is already over 1 at 0.3 eV, the lowest energy that is looked at, so no onset is given. A clear window, in which it stays under 1 just above the plasmon, is looked for only where the plasmon lies under 5 eV.", "At 633 nm, by axis, ε is −4.0 + 17i at 43° from a, 0.86 + 12i at 16° from c and 1.3 + 15i along b. Depending on the polarisation, the reflectance runs from 43 to 56%, a contrast of 13 points.", "The absorption of a small sphere of it in water has no strong, clear peak between 0.5 and 5 eV, but rises to 41 μm² per μm³ by 5 eV. The sphere's plasmon needs ε₁ near −3.5 and a small ε₂.", "From 4.90 eV to 8 eV, the highest that is looked at, ε₁ is negative for one polarisation and positive for another, and that is the widest of several such stretches. But to count as hyperbolic it has to be larger in size than ε₂ in both, and no such range is 0.05 eV wide. Within that stretch it comes nearest at 6.92 eV, where ε is −2.3 + 6.6i at 57° from c and 2.4 + 6.8i at 30° from a."]}, "run_times": {"this_property": ["r²SCAN single point with independent-particle optics (7 atoms, 512 k-points, 256-point k-mesh for the optics, 101 bands, k·p interpolation between the k-points): 97 s on 4 vCPUs (AMD EPYC)."]}}